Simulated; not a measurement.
{"formula": "KPmSe2", "space_group": "R-3m", "property": "electric field gradients and quadrupole couplings", "method": {"name": "r²SCAN+rVV10", "program": "our DFT code", "known_error": "In our tests on 74 crystals, 83 quadrupole couplings of various elements lay typically 10% from the measured ones, and within 25% four times in five, though small ones can be far off."}, "notes": ["The gradients are for atoms at rest. Vzz is the tensor's principal value of largest size. A coupling is the size of eQVzz/h, for the isotope's tabulated quadrupole moment Q (Stone, IAEA, INDC(NDS)-0833, 2021).", "Any hyperfine field from the 4f moments of Pm is left out.", "The remaining notes are on the crystal's structure and ground state.", "Pm is calculated as trivalent, with its 4f electrons held in the core, so their moment and levels are left out. Its PAW file is pslibrary's, regenerated with an added f projector that was set by agreement with VASP.", "The gap in r²SCAN+rVV10 is usually too narrow, but the 4f levels that are left out, above all Pr's and Tb's, can really lie inside a wide gap, and make the real one narrower still."], "structure": {"cell": {"a": 4.281, "c": 22.702}, "sites": [["K", "3a", 0, 0, 0], ["Pm", "3b", 0, 0, 0.5], ["Se", "6c", 0, 0, 0.2377]], "relaxed_in": "r²SCAN+rVV10", "starting_structure": "a calculated one from the Alexandria database"}, "values": {"sites": {"K": {"Vzz_1e21_V_per_m2": -1.15, "asymmetry": 0.0, "Vzz_axis": "along c", "isotope": "39K", "quadrupole_coupling_size_MHz": 1.67, "highest_NQR_line_MHz": 0.836}, "Pm": {"Vzz_1e21_V_per_m2": null}, "Se": {"Vzz_1e21_V_per_m2": 0.13, "asymmetry": 0.0}}}, "ground_state": {"method": "r²SCAN+rVV10", "program": "our DFT code", "energy_above_hull_meV_per_atom": 0, "magnetic_order_without_4f_moments": "none"}, "notes_on_the_results": {"notes": ["In 10²¹ V/m², Vzz comes out as +2.36 (asymmetry 0.00) at Pm. That isn't given as a value, since the 4f electrons are frozen as a round shell, which leaves out their own gradient."]}, "run_times": {"this_property": ["Our DFT code, r²SCAN+rVV10 single point with electric field gradients (4 atoms, 392 k-points): 16 s on 4 vCPUs (Intel Xeon)."]}}